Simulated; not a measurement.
{"film": "hydrogenated amorphous silicon nitride (SiN:H) with 20% H", "gas": "N₂", "method": "Plane-wave PAW DFT in VASP 6.6.1, at Γ, in fixed periodic cells with one neutral molecule or atom of the gas. The learned potential PET-MAD-S 1.6, with D3, proposed the sites and paths, and chose the optimiser's steps. Any structure here was then relaxed on r²SCAN+rVV10's own forces, with a cutoff of 400 eV and VASP's standard PAW datasets for most non-metals. Those settings also gave the vibrations, and leave multiple bonds such as N₂'s about 1% too long. Energies are single points at those structures, with more accurate datasets and a cutoff of 600 eV, in r²SCAN+rVV10, rev-vdW-DF2, PBE0-D3(BJ) and r²SCAN. The last lacks long-range dispersion, and any of them may prefer another site or path than the first's. Spin is assumed to be absent. Energies have no zero-point or thermal term, unless they say so.", "cells": "The film is modelled by 5 periodic cells, with no surface, which were chosen from 12 for a low energy and a wide gap. Each was built from chosen groups, with no dangling bond, by Wooten, Winer and Weaire's bond switching on our own rough springs, at a chosen 2.5 g/cm³, so its chemistry is assumed, and a deposited film has more defects. The learned potential PET-MAD-S 1.6 then relaxed each, with or without a brief anneal, and kept whichever of 40 or more local disturbances lowered it, and r²SCAN+rVV10 relaxed it to zero stress. Relaxing them left one twofold N, in the fourth. This case tried 5 of them, with their atoms relaxed again in VASP.", "check_against_measurements": "This case has no verdict of its own. r²SCAN+rVV10's medians, with zero-point energy, were compared with measurements by marks that were set beforehand. Plain, melt-quenched amorphous SiO₂ passes, against silica glass. For He, Ne, H₂, O₂, Ar and N₂ the barriers to diffusion are off by 0.11 eV (14%) on average, and the permeabilities, at 200 to 1,000 °C, by a factor of 5. With Kr too, the permeabilities' activation energies are off by 0.16 eV (19%). Ar's barriers are too high, and O₂'s and N₂'s too low. SiO₂ of ordinary density that was built by bond switching is too open: its permeabilities are about 30 times too high, and their activation energies just miss their mark of 25%. A looser set of four barriers to diffusion, whose real films may differ from these cells, is off by 44%, and misses its mark of 35%. He's in amorphous ZrSiO₄ is within 1%, and water's is too low by under 10% in SiO₂ and by about a quarter in porous SiCOH, but H₂'s in hydrogenated carbon is six times too high. Against membranes that probably have pores or defects, with no mark, the activation energies of He and H₂ in SiC:H are six to eight times too high, and in the most methylated SiCOH, He's is about 20% too high and CO₂'s a third of the measured one. So a deposited film may pass a gas far more easily than these cells do.", "known_errors": "These are of the barrier to permeation in r²SCAN+rVV10, with percentages of the values' mean size. A case's cells scatter by 0.42 eV (37%) on average, as a standard deviation, so a median of five is itself rough. In cells of 22 films, nearly all of light elements, eight k-points or single points in a second code (our DFT code) each moved it by under 0.01 eV (under 1%) on average. Relaxing at the final settings moved it by 0.02 eV (1%), mostly through one cell that fell by a fifth. In the learned potential, eight copies of the cell with one molecule lowered it by 0.04 eV (3%) on average, and by up to 0.12 eV, in the 20 that converged. A harder search from another seed gave the same value, to 0.03 eV, in 24 of 28 cells, a lower one in two, a higher one in one, and no path in one. ", "film_alone": {"atoms_in_a_cell": {"Si": 44, "N": 62, "H": 26}, "density_g_per_cm3": 2.52, "median_gap_at_Γ_eV": {"r²SCAN+rVV10": 4.0, "rev-vdW-DF2": 3.49, "PBE0-D3(BJ)": 5.73, "r²SCAN": 4.16}}, "definitions": "A cell's path is the lowest that was found on which the gas can go on without end, in any one direction, through the periodic film. A window is a narrow place between two voids, and a top is a maximum of the energy along a path. The barrier to permeation is the highest top's energy minus the free gas's, and is negative where the whole path lies below that. The barrier to diffusion is that top's energy minus the cell's lowest site's, for a gas that has come to equilibrium among the sites. The gas has to stay whole, with no new covalent bond, though it may bind to a metal's ion, and H₂O, NH₃, HF and H₂ to any cation. Nothing here includes pinholes, cracks, grain boundaries, pores wider than a cell or transport after a reaction, any of which can carry far more in a real film. The potential searched the windows, dropping any hop in which the gas reacts, and it alone shows that a path joins up. DFT converged those of its tops that could be the highest, and their rivals, and then relaxed to both sides of the highest. A ring is a loop of the film's bonds at that top. The gas is followed in straight lines from the top to the minima on both sides, and may cross the smallest ring well before or after the top, which counts only if that ring is still whole. A larger ring is also named if one was found around the gas at the top. A top's lowest vibration is taken for the one along the path, and is left out. The gas's vibrations are harmonic, with the film held. One whose force constant is negative or under 0.05 eV/Å² is listed as soft, and is raised to that wherever it's used. The film's strain energy is that of its atoms as they stand, with the gas taken away, minus the relaxed film's. Two of the film's atoms count as bonded up to 0.33 Å beyond their covalent radii's sum, but not a metal to a metal, Si or Ge, nor two cations that only share an edge. A bond is listed as broken or made only if their distance also changes by more than 0.5 Å.", "cells_with_a_value": 5, "doubts": ["Some of these results are doubtful; see the notes after them."], "median_barrier_to_permeation_eV": {"r²SCAN+rVV10": 2.88, "rev-vdW-DF2": 2.79, "PBE0-D3(BJ)": 2.83, "r²SCAN": 3.22}, "methods_with_dispersion_agree_on_that": {"on_the_sign": true, "spread_eV": 0.09, "as_a_percent_of_r²SCAN+rVV10's": 3}, "median_barrier_to_diffusion_eV": {"r²SCAN+rVV10": 2.45, "rev-vdW-DF2": 2.25, "PBE0-D3(BJ)": 2.46, "r²SCAN": 2.49}, "r²SCAN+rVV10's_medians_with_the_gas's_zero-point_energy_eV": {"permeation": 2.95, "diffusion": 2.46}, "rough_permeability": {"about": "By transition-state theory at each cell's highest top alone: (kT/h) × (q_top/q_gas) × exp(−E/kT) × L²/(3V) ÷ RT. E is the barrier to permeation with no zero-point energy, L the path's repeat and V the cell's volume. q_top is the partition function of the gas's vibrations there, less the lowest, and q_gas the free ideal gas's in a unit volume, both from the bottoms of their wells. Every method takes r²SCAN+rVV10's vibrations. For a dilute gas, the flux through a film is this times the difference in pressure, divided by the thickness. It leaves out other paths and tops, tunnelling, the film's own motion and any change in the film on heating. It's therefore uncertain by a power of ten at best, and by many where the barrier is high, the film is cold or the cells differ.", "median_log10_of_mol_per_m_s_Pa": {"25 °C": {"r²SCAN+rVV10": -65.2, "rev-vdW-DF2": -63.8, "PBE0-D3(BJ)": -64.4, "r²SCAN": -70.9}, "200 °C": {"r²SCAN+rVV10": -46.9, "rev-vdW-DF2": -46.0, "PBE0-D3(BJ)": -46.4, "r²SCAN": -50.5}, "400 °C": {"r²SCAN+rVV10": -37.5, "rev-vdW-DF2": -36.9, "PBE0-D3(BJ)": -37.2, "r²SCAN": -40.1}}, "r²SCAN+rVV10's_in_each_cell": {"25 °C": [-52.4, -71.3, -65.2, -77.6, -36.2], "200 °C": [-38.8, -50.7, -46.9, -54.6, -28.5], "400 °C": [-31.9, -40.2, -37.5, -42.8, -24.5]}}, "by_cell": {"cell 1": {"search": "The potential tried 71 windows and relaxed 17 hops among 21 sites, in 18,545 force calls. The path repeats after 11.0 Å. DFT was run at 1 of its 7 tops, and at 0 of rival paths.", "highest_top": {"energy_above_the_free_gas_eV": {"r²SCAN+rVV10": 2.1, "rev-vdW-DF2": 2.18, "PBE0-D3(BJ)": 2.0, "r²SCAN": 2.4}, "r²SCAN+rVV10": {"it_is": "a converged saddle", "zero-point_energy_above_the_free_gas's_eV": 0.07, "gas's_wavenumbers_per_cm": [240, 290, 360, 390, 2380], "gas's_bonds_Å": [1.12], "nearest_contacts_Å": "N···H 2.02, N···H 2.02, N···H 2.12, N···H 2.26, N···H 2.32, N···N 2.50", "gas's_Bader_charge": -0.14, "from_its_centre_to_the_untouched_film's_nearest_atom_Å": 1.37, "film's_largest_move_Å": "H 0.86", "film's_strain_energy_eV": 0.63, "film's_bonds_changed": "none", "gas's_atoms_from_its_centre_Å": "N 0.06 0.55 0.06; N -0.06 -0.55 -0.06", "film's_atoms_within_4_Å_of_that_centre": "H 1.01 0.73 -1.71; H -1.02 0.98 1.72; H -0.78 -1.17 1.83; H -1.38 1.06 -1.62; N 1.64 -0.05 -1.83; H 1.85 0.72 1.52; N -2.67 -0.60 0.12; N 1.31 0.62 2.38; Si 0.29 -0.70 2.73; Si -2.41 0.61 1.50; Si -2.54 0.19 -1.44; Si 2.77 -0.69 -0.75; N 2.25 -2.10 0.10; N 3.38 0.54 0.26; H -1.98 2.95 -1.12; Si 1.56 -0.92 -3.26; N 1.37 -2.05 2.89; N -2.56 -0.93 -2.72; N -3.12 2.08 0.88; H -0.35 3.77 1.07; H 0.69 -3.87 0.67"}}, "barrier_to_diffusion_eV": {"r²SCAN+rVV10": 2.0, "rev-vdW-DF2": 2.0, "PBE0-D3(BJ)": 1.93, "r²SCAN": 2.0}, "the_step_across_that_top_in_r²SCAN+rVV10": {"gas's_move_Å": 4.7, "film's_largest_move_Å": 0.5, "smallest_ring_found_that_the_gas_passes_through": "Si₈N₈", "top_above_the_minima_on_its_two_sides,_at_the_relaxations'_settings_eV": [1.1, 2.01]}}, "cell 2": {"search": "The potential tried 73 windows and relaxed 25 hops among 24 sites, in 28,339 force calls. The path repeats after 15.5 Å. DFT was run at 1 of its 6 tops, and at 4 of rival paths.", "highest_top": {"energy_above_the_free_gas_eV": {"r²SCAN+rVV10": 3.24, "rev-vdW-DF2": 3.18, "PBE0-D3(BJ)": 3.24, "r²SCAN": 3.57}, "r²SCAN+rVV10": {"it_is": "a converged saddle", "zero-point_energy_above_the_free_gas's_eV": 0.07, "gas's_wavenumbers_per_cm": [230, 330, 340, 400, 2410], "gas's_bonds_Å": [1.117], "nearest_contacts_Å": "N···H 2.03, N···H 2.15, N···H 2.27, N···N 2.34, N···N 2.43, N···N 2.44", "gas's_Bader_charge": -0.16, "from_its_centre_to_the_untouched_film's_nearest_atom_Å": 1.52, "film's_largest_move_Å": "H 2.72", "film's_strain_energy_eV": 1.25, "film's_bonds_changed": "none", "gas's_atoms_from_its_centre_Å": "N 0.46 0.10 -0.30; N -0.46 -0.10 0.30", "film's_atoms_within_4_Å_of_that_centre": "H -1.64 0.03 -1.49; H 0.71 -1.53 -1.49; N 0.02 -2.16 -1.10; N -1.21 0.55 -2.25; N -1.60 2.08 -0.04; Si -0.87 2.00 1.58; N 2.13 1.64 0.29; N -0.29 0.64 2.61; H 2.51 1.06 -0.45; Si 0.52 -2.67 0.50; N 2.14 -2.00 0.56; Si -0.98 2.18 -1.79; N -0.37 -2.29 1.98; Si 0.33 -0.99 2.99; Si 1.24 3.02 -0.15; N 0.63 2.82 -1.72; H 1.31 0.80 -3.13; N 0.33 3.28 1.33; H -0.26 1.10 3.53; Si -1.03 -2.81 -2.27; Si 3.19 -1.40 1.83; Si 3.20 1.75 1.59"}}, "barrier_to_diffusion_eV": {"r²SCAN+rVV10": 2.94, "rev-vdW-DF2": 2.77, "PBE0-D3(BJ)": 2.96, "r²SCAN": 2.98}, "the_step_across_that_top_in_r²SCAN+rVV10": {"gas's_move_Å": 5.5, "film's_largest_move_Å": 1.4, "smallest_ring_found_that_the_gas_passes_through": "Si₆N₆", "top_above_the_minima_on_its_two_sides,_at_the_relaxations'_settings_eV": [2.94, 2.34]}}, "cell 3": {"search": "The potential tried 71 windows and relaxed 10 hops among 18 sites, in 20,007 force calls. The path repeats after 11.1 Å. DFT was run at 1 of its 2 tops, and at 0 of rival paths.", "highest_top": {"energy_above_the_free_gas_eV": {"r²SCAN+rVV10": 2.88, "rev-vdW-DF2": 2.79, "PBE0-D3(BJ)": 2.83, "r²SCAN": 3.22}, "r²SCAN+rVV10": {"it_is": "a converged saddle", "zero-point_energy_above_the_free_gas's_eV": 0.07, "gas's_wavenumbers_per_cm": [160, 280, 330, 460, 2340], "gas's_bonds_Å": [1.123], "nearest_contacts_Å": "N···H 2.21, N···N 2.27, N···H 2.30, N···Si 2.45, N···H 2.46, N···H 2.48", "gas's_Bader_charge": -0.19, "from_its_centre_to_the_untouched_film's_nearest_atom_Å": 1.82, "film's_largest_move_Å": "H 0.88", "film's_strain_energy_eV": 1.17, "film's_bonds_changed": "none", "gas's_atoms_from_its_centre_Å": "N -0.01 0.48 -0.28; N 0.01 -0.48 0.28", "film's_atoms_within_4_Å_of_that_centre": "H -1.67 1.21 1.14; N -1.92 1.59 0.24; H -1.33 -0.74 2.02; Si 2.37 1.00 -0.08; N 2.12 0.14 1.47; N 2.08 0.21 -1.63; N -0.34 -2.14 -1.64; N -2.57 -0.80 -0.38; H 2.15 -0.88 1.44; Si 1.09 -1.21 -2.20; H -0.07 -2.71 -0.82; N 0.42 2.02 2.30; Si -2.64 -0.96 1.35; Si -2.95 0.80 -0.88; Si -2.09 -1.81 -1.70; N 1.87 2.71 0.03; Si 1.52 0.87 2.98; N 0.26 -0.31 -3.54; N -2.32 1.49 -2.36; Si 0.72 3.36 1.20; Si -1.31 0.50 -3.39; H -0.68 -2.20 2.96; H -1.67 0.82 3.35; H -0.16 2.39 3.05; Si -2.18 3.23 0.32; N -2.33 -0.91 -3.10; N 2.37 -2.41 -2.13"}}, "barrier_to_diffusion_eV": {"r²SCAN+rVV10": 2.45, "rev-vdW-DF2": 2.25, "PBE0-D3(BJ)": 2.46, "r²SCAN": 2.49}, "the_step_across_that_top_in_r²SCAN+rVV10": {"gas's_move_Å": 5.9, "film's_largest_move_Å": 0.9, "smallest_ring_found_that_the_gas_passes_through": "Si₆N₆", "larger_ring_found_around_the_gas_at_the_top": "Si₇N₇", "top_above_the_minima_on_its_two_sides,_at_the_relaxations'_settings_eV": [2.03, 1.31]}}, "cell 4": {"search": "The potential tried 71 windows and relaxed 18 hops among 18 sites, in 21,254 force calls. The path repeats after 15.7 Å. DFT was run at 1 of its 7 tops, and at 0 of rival paths.", "highest_top": {"energy_above_the_free_gas_eV": {"r²SCAN+rVV10": 3.63, "rev-vdW-DF2": 3.65, "PBE0-D3(BJ)": 3.54, "r²SCAN": 3.94}, "r²SCAN+rVV10": {"it_is": "a converged saddle", "zero-point_energy_above_the_free_gas's_eV": 0.06, "gas's_wavenumbers_per_cm": [160, 260, 350, 400, 2350], "gas's_bonds_Å": [1.122], "nearest_contacts_Å": "N···H 2.14, N···H 2.28, N···N 2.45, N···Si 2.46, N···N 2.51, N···N 2.51", "gas's_Bader_charge": -0.14, "from_its_centre_to_the_untouched_film's_nearest_atom_Å": 1.07, "film's_largest_move_Å": "H 1.49", "film's_strain_energy_eV": 1.52, "film's_bonds_changed": "none", "gas's_atoms_from_its_centre_Å": "N 0.17 0.53 0.02; N -0.17 -0.53 -0.02", "film's_atoms_within_4_Å_of_that_centre": "H 1.52 -0.65 1.29; Si 2.21 -1.12 0.09; N -2.47 0.30 0.12; N -0.79 -0.16 -2.42; Si -2.11 0.64 -1.62; N -0.49 1.53 2.22; H 1.42 2.08 -1.10; Si -1.96 0.58 1.85; Si 0.93 0.24 -2.60; N 2.12 -0.83 -1.68; N 1.10 1.90 -2.05; N -1.63 -0.95 2.55; H -1.07 3.11 -0.39; N -1.72 2.35 -1.73; N 2.03 -2.78 0.39; H -1.14 -0.72 -3.20; Si 0.92 1.04 3.29; N -0.41 3.66 0.16; Si -0.57 3.27 1.79; N 3.72 -0.49 0.58; N 2.61 1.02 2.65; Si -0.37 -1.75 3.44; Si -0.21 2.97 -2.49; N 0.40 -3.02 2.52; Si -3.89 -0.69 0.13"}}, "barrier_to_diffusion_eV": {"r²SCAN+rVV10": 3.99, "rev-vdW-DF2": 4.01, "PBE0-D3(BJ)": 3.93, "r²SCAN": 4.06}, "the_step_across_that_top_in_r²SCAN+rVV10": {"gas's_move_Å": 5.3, "film's_largest_move_Å": 0.9, "smallest_ring_found_that_the_gas_passes_through": "Si₆N₆", "top_above_the_minima_on_its_two_sides,_at_the_relaxations'_settings_eV": [1.46, 3.23]}}, "cell 5": {"search": "The potential tried 71 windows and relaxed 34 hops among 25 sites, in 22,222 force calls. The path repeats after 11.3 Å. DFT was run at 1 of its 6 tops, and at 0 of rival paths. It found a dip beside the highest, and so searched on beyond that.", "highest_top": {"energy_above_the_free_gas_eV": {"r²SCAN+rVV10": 1.18, "rev-vdW-DF2": 1.36, "PBE0-D3(BJ)": 1.09, "r²SCAN": 1.44}, "r²SCAN+rVV10": {"it_is": "a converged saddle", "zero-point_energy_above_the_free_gas's_eV": 0.05, "gas's_wavenumbers_per_cm": [170, 220, 250, 310, 2440], "gas's_bonds_Å": [1.115], "nearest_contacts_Å": "N···H 2.06, N···H 2.15, N···H 2.26, N···H 2.41, N···H 2.44, N···N 2.62", "gas's_Bader_charge": -0.07, "from_its_centre_to_the_untouched_film's_nearest_atom_Å": 1.68, "film's_largest_move_Å": "H 0.59", "film's_strain_energy_eV": 0.46, "film's_bonds_changed": "none", "gas's_atoms_from_its_centre_Å": "N -0.25 -0.20 0.46; N 0.25 0.20 -0.46", "film's_atoms_within_4_Å_of_that_centre": "H -1.89 1.02 0.23; H 1.70 -1.38 -0.20; H 1.41 1.68 0.79; H -1.10 -1.59 -1.42; N 2.10 -1.42 0.73; H 0.46 2.58 -0.74; N -0.27 -1.90 -1.94; N -0.13 2.91 0.04; Si -1.69 2.37 -0.31; N 2.20 1.39 1.37; Si 3.06 -0.04 1.01; H 1.45 1.63 -2.60; H 2.66 2.14 -1.00; N -1.93 2.21 -2.05; H -2.77 -2.25 0.76; Si 0.26 -3.47 -1.34; Si -0.18 -1.18 -3.58; H -3.23 0.68 2.01; Si 2.02 -3.04 1.28; N 0.96 2.43 -3.01"}}, "barrier_to_diffusion_eV": {"r²SCAN+rVV10": 1.57, "rev-vdW-DF2": 1.74, "PBE0-D3(BJ)": 1.49, "r²SCAN": 1.59}, "the_step_across_that_top_in_r²SCAN+rVV10": {"gas's_move_Å": 4.0, "film's_largest_move_Å": 0.6, "smallest_ring_found_that_the_gas_passes_through": "Si₁₀N₁₀", "top_above_the_minima_on_its_two_sides,_at_the_relaxations'_settings_eV": [0.04, 1.59]}}}, "notes_on_the_results": {"doubts": ["The gas broke up or bonded to the film in 55 of the learned potential's 1064 relaxations to a site. Those runs are left out. Many starts force it into tight places, so that share isn't a likelihood. Such a reaction could hold it more tightly, or carry it through in another form. A path also has to go round any hop in which it reacts, which can make the barrier far higher."]}, "run_times": ["r²SCAN+rVV10 relaxation and vibrations of the free gas, in VASP (2 atoms): 443 s on 16 vCPUs (Intel Xeon).", "single points in r²SCAN+rVV10, then rev-vdW-DF2, then r²SCAN, then PBE0-D3(BJ), in VASP, 16 runs (2 to 134 atoms): 156 to 2,034 s each on 16 vCPUs (AMD EPYC, Intel Xeon).", "r²SCAN+rVV10 relaxation of the film alone, in VASP, 8 runs (132 atoms): 137 to 969 s each on 16 vCPUs (AMD EPYC, Intel Xeon).", "the search for sites and paths with the learned potential PET-MAD-S 1.6, 5 runs (134 atoms): 3,855 to 5,281 s each on 16 vCPUs (AMD EPYC).", "r²SCAN+rVV10 relaxation of the gas at a site, in VASP, 11 runs (134 atoms): 172 to 656 s each on 16 vCPUs (AMD EPYC).", "r²SCAN+rVV10 search for the saddle at a top, in VASP, 10 runs (134 atoms): 470 to 1,727 s each on 16 vCPUs (AMD EPYC, Intel Xeon).", "r²SCAN+rVV10 relaxations from both sides of the highest top, in VASP, 6 runs (134 atoms): 631 to 4,118 s each on 16 vCPUs (AMD EPYC, Intel Xeon).", "single points in r²SCAN+rVV10, in VASP, 10 runs (132 atoms): 204 to 1,054 s each on 16 vCPUs (AMD EPYC, Intel Xeon).", "r²SCAN+rVV10 vibrations of the gas in the held film, in VASP, 10 runs (134 atoms): 645 to 1,026 s each on 16 vCPUs (AMD EPYC, Intel Xeon)."]}